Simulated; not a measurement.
{"formula": "PbMgOsO6", "space_group": "P312", "property": "band gap", "method": {"name": "HSE06, without phonons or spin–orbit coupling, but for the values that name the coupling", "program": "dft", "known_error": "In our tests HSE06 closed several narrow gaps, of up to 0.3 eV, and an optical one of 0.75 eV. A zero can also be false where the real crystal has a lower symmetry."}, "notes": ["The calculation keeps the crystal's symmetry, so it could miss a gap that needs orbitals or charges to order, or atoms to pair."], "caution": "The crystal's structure or ground state is in some doubt; see the notes after the results.", "structure": {"cell": {"a": 5.226, "c": 4.994}, "sites": [["Pb", "1a", 0, 0, 0], ["Mg", "1d", "1/3", "2/3", 0.5], ["Os", "1f", "2/3", "1/3", 0.5], ["O", "6l", 0.3937, 0.0268, 0.7131]], "relaxed_in": "r²SCAN", "starting_structure": "a calculated one from the Alexandria database"}, "values": {"band_gap_eV": 0.0, "band_gap_with_spin_orbit_eV": 0.0}, "ground_state": {"method": "r²SCAN", "program": "dft", "energy_above_hull_meV_per_atom": 27, "band_gap_eV": 0.0, "band_gap_with_spin_orbit_eV": 0.0, "magnetic_order": "none"}, "notes_on_the_results": {"notes": ["The bands touch, cross or nearly do, so any gap is under 0.05 eV.", "The band edges aren't followed once the gap has closed, so how far the bands overlap or have crossed is unknown.", "When HSE06 is made self-consistent with spin–orbit coupling, any gap is still under 0.05 eV.", "The remaining notes are on the crystal's structure and ground state.", "The ground state's bands, in r²SCAN, touch or overlap only slightly, and that functional can close a real gap.", "Spin–orbit coupling takes the ground state's density of states at the Fermi level from 0.07 to 0.09 per eV per atom."]}, "run_times": {"this_property": ["HSE06 single point with band energies (9 atoms, 150 k-points, bands at 3 k-points): 34 s on 16 vCPUs (Intel Xeon).", "HSE06 single point (9 atoms, 150 k-points): 26 s on 16 vCPUs (Intel Xeon).", "HSE06+SOC single point with band energies (9 atoms, 150 k-points, bands at 1 k-point): 5.3 min on 16 vCPUs (Intel Xeon).", "Together these used 1.7 vCPU-hours."]}}